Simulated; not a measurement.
{"formula": "La2Sc2Sn2O", "space_group": "I4/mmm", "property": "Mössbauer parameters", "of": {"nucleus": "119Sn"}, "method": {"name": "r²SCAN", "program": "dft", "known_error": "In our tests its isomer shifts missed 27 measured ones by 0.12 mm/s on average, and its splittings were typically a quarter off, and too large for tin(II)."}, "notes": ["The parameters are for atoms at rest. Velocities are for the γ ray of 23.87 keV. The splitting has the sign of eQVzz, for the excited level's tabulated quadrupole moment Q of −132 mb (Stone, IAEA, INDC(NDS)-0833, 2021).", "The hyperfine field rests on the calculated magnetic order, leaves out its orbital and dipolar parts, and isn't given as a value. At Sb in Pd₂MnSb it was 15% too large (Phys. Rev. C 13, OSTI 7362589).", "The isomer shift is against CaSnO₃ or SnO₂, from the density at the nucleus by a straight line that is fitted to the measured shifts of 27 sites. How well it ranks similar crystals hasn't been tested.", "Spin–orbit coupling is left out, which can move the gradients at and beside Sn. In our tests it moved some heavy elements' by next to nothing, and Bi's in Bi₂Se₃ by over half.", "The gradients are those of the magnetic state, whose order, uneven filling of the orbitals or slight distortion can give a site a gradient or an asymmetry that the structure's symmetry forbids.", "The remaining notes are on the crystal's structure and ground state.", "r²SCAN can give a metal moments that are too large, or that the real one lacks, and can choose the wrong order."], "structure": {"cell": {"a": 4.473, "c": 17.102}, "sites": [["La", "4e", 0, 0, 0.1729], ["Sc", "4c", 0, 0.5, 0], ["Sn", "4e", 0, 0, 0.3767], ["O", "2a", 0, 0, 0]], "relaxed_in": "r²SCAN", "starting_structure": "a calculated one from the Alexandria database"}, "values": {"sites": {"Sn": {"isomer_shift_mm_per_s": 1.8, "quadrupole_splitting_mm_per_s": -0.07, "Vzz_1e21_V_per_m2": 0.78, "asymmetry": 0, "Vzz_axis": "along c", "contact_hyperfine_field_T": null}}}, "ground_state": {"method": "r²SCAN", "program": "dft", "energy_above_hull_meV_per_atom": 0, "magnetic_order": "ferromagnetic"}, "notes_on_the_results": {"notes": ["At Sn the calculation gives a contact hyperfine field of −11.1 T, counted as positive along the crystal's net spin moment.", "By Löwdin's projections, Sn's valence shell holds 1.37 s and 3.35 p electrons, of which the p orbital along the axis of Vzz holds 1.15 electrons, and the two across it 1.10 each on average. These counts move charge from anions to cations, so they compare only between sites with like neighbours, and to about 0.03 electron. In our tests an imbalance of under 0.2 electron followed the gradient poorly. In a few test crystals an s electron was worth about +3.6 mm/s of shift, and a p electron −0.4."]}, "run_times": {"this_property": ["r²SCAN single point with electric field gradients, 2 runs (7 atoms, spin-polarised): 32 s (1,125 k-points) and 50 s (2,352 k-points) on 16 vCPUs (AMD EPYC).", "r²SCAN single point (7 atoms, 512 k-points, spin-polarised): 73 s on 4 vCPUs (AMD EPYC).", "Together these used 27 vCPU-minutes."]}}